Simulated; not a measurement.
{"formula": "Sn4GeS5", "space_group": "I4", "property": "spin–orbit splittings at the band edges", "method": {"name": "r²SCAN with spin–orbit coupling", "program": "dft", "known_error": "In our tests on 11 semiconductors with no atom heavier than tellurium, r²SCAN's split-off energies were typically 5% under the measured ones (in Carrier and Wei, arXiv:cond-mat/0403409), while its gaps are usually too narrow, and its spin splittings have had only one test against measurement (Sakano et al., arXiv:1205.3005)."}, "notes": ["The bands, and so the gap, were made self-consistent with spin–orbit coupling, with no atom moved.", "Coordinates of k are in the reciprocal axes of the conventional cell."], "values": {"r²SCAN_gap_without_the_coupling_eV": 0.59, "r²SCAN_gap_with_the_coupling_eV": 0.49, "valence_top_at": "near k = (0.46, 0, 0.44)", "conduction_bottom_at": "near k = (0.03, 0.39, 0.49)", "valence_spin_splitting_meV": 60, "valence_spin_splitting_coefficient_α_eV_Å": 0.7, "conduction_spin_splitting_meV": 140}, "structure": {"cell": {"a": 9.12, "c": 5.817}, "sites": [["Sn", "8c", 0.1066, 0.2988, 0], ["Ge", "2a", 0, 0, 0.4872], ["S", "2a", 0, 0, 0.0646], ["S", "8c", 0.104, 0.2838, 0.5368]], "relaxed_in": "r²SCAN", "starting_structure": "a calculated one from the Alexandria database"}, "ground_state": {"method": "r²SCAN", "program": "dft", "energy_above_hull_meV_per_atom": 113, "magnetic_order": "none"}, "notes_on_the_results": {"notes": ["Without the coupling, neither edge is a threefold level that lies clear of the other bands, so no split-off energy is given.", "Spins at the valence edge: the band's two branches lie 60 meV apart. The edge lies 0.067 Å⁻¹ from the zone-boundary point k = (0.5, 0, 0.5), where time reversal makes them meet, and 24 meV higher than the band there. Near that point they part by 2αk, with a linear coefficient α of 0.70 eV Å roughly along [2 1 0], 0.47 roughly along [0 0 1], and next to nothing at right angles to both. The edge's offset is partly in a direction with less splitting, and parts the levels only as 0.044 Å⁻¹ would at the largest α. The spins circle round the point at right angles to k, in Rashba's pattern. Their component along any one axis makes up at most 69% of their squared length, with each direction of k weighted by its splitting squared. The points that are equivalent to it, or nearly, have other axes, and over them all the share is 60%. Rashba's pattern makes up 89% of the spins' squared length, with the same weights.", "Spins at the conduction edge: the band's two branches lie 136 meV apart. The edge lies 0.082 Å⁻¹ from the zone-boundary point k = (0.5, 0, 0.5), where time reversal makes them meet, and 145 meV lower than the band there. That is more than the splitting, so the edge has been moved by something else, and no linear coefficient describes it. Close to that point the band's branches part by 2αk, with α of 1.34 eV Å roughly along [3 2 −1], 0.94 roughly along [1 −1 3], and next to nothing at right angles to both, which doesn't count as the edge's.", "The remaining notes are on the crystal's structure and ground state.", "At its size, the gap in r²SCAN is typically 20 to 40% too narrow, by our tests, and can be under half the real one."]}, "run_times": {"this_property": ["r²SCAN+SOC single point with band energies (10 atoms, 81 k-points, with a search for the band edges over many further k-points): 40 s on 16 vCPUs (AMD EPYC)."]}}